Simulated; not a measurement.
{"formula": "Ag13In2", "space_group": "P-1", "property": "orbital make-up of the electronic states", "method": {"name": "r²SCAN, with Löwdin's projections of the states", "program": "our DFT code", "known_error": "In our tests on 61 crystals, our DFT code and VASP agreed within 0.05 eV on a centre and 1 point on a share nine times in ten, but another choice of orbitals often changes a share by 10 to 60% of itself, and typically moves a centre by 0.1 eV, or by 0.3 for an early metal's d and 0.7 for a metal's p."}, "notes": ["Our DFT code projects the states on free atoms' orbitals, made orthogonal by Löwdin's method, and our own script averages over energy, so counts and shares are approximate.", "A shell's centre is the mean energy of the middle 80% of its filled states, over all its element's atoms, and its marks are the means around their 10% and 90% points. Its count includes its share of the bonds, so a formally empty shell has one too.", "Energies are from the Fermi level, and states are counted down to −12 eV, or −17 for In 5s and In 5p. A shell may have gaps between its marks, so its centre is a mean and needn't be a level. Weight in a distant band can pull a mark far out, and the centre too.", "Densities of states are of both spins, and are converged to about 5%, except beside narrow peaks and in dips. Those at the Fermi level are averaged over about 0.1 eV, so beside a steep edge they take in its tail.", "These states are calculated without spin–orbit coupling, which would split In 5p."], "caution": "Some of these results are doubtful; see the notes after them.", "values": {"filled_shells": {"Ag 4d": {"electrons_per_atom": 9.9, "centre_eV": -4.9, "lower_mark_eV": -6.2, "upper_mark_eV": -3.6}, "In 5s": {"electrons_per_atom": 1.4, "centre_eV": -5.99, "lower_mark_eV": -8.5, "upper_mark_eV": -1.2}, "In 5p": {"electrons_per_atom": 2.7, "centre_eV": -3.32, "lower_mark_eV": -6.6, "upper_mark_eV": -0.5}}, "states_at_the_fermi_level_per_eV_per_atom": 0.27, "mean_states_per_eV_per_atom_in_ranges_from_the_fermi_level": {"−1.5 to 0 eV": 0.27, "−0.3 to 0 eV": 0.27, "0 to 0.3 eV": 0.26, "0 to 1.5 eV": 0.25}, "shares_at_the_fermi_level_percent": {"In 5p": 27, "Ag 4d": 14, "In 5s": 5, "the rest": 54}, "states_at_the_fermi_level_per_eV_per_atom_of_its_element": {"Ag 4d": 0.042, "In 5s": 0.1, "In 5p": 0.54}}, "structure": {"cell": {"a": 5.079, "b": 7.205, "c": 7.777, "alpha": 108.52, "beta": 96.31, "gamma": 89.59}, "sites": [["Ag", "1a", 0, 0, 0], ["Ag", "2i", 0.1361, 0.2683, 0.8023], ["Ag", "2i", 0.2011, 0.4035, 0.1953], ["Ag", "2i", 0.271, 0.5331, 0.6028], ["Ag", "2i", 0.334, 0.6661, 0.0007], ["Ag", "2i", 0.3968, 0.7981, 0.3989], ["Ag", "2i", 0.4656, 0.9335, 0.8039], ["In", "2i", 0.072, 0.1408, 0.3952]], "relaxed_in": "r²SCAN", "starting_structure": "a calculated one from the Alexandria database"}, "ground_state": {"method": "r²SCAN", "program": "our DFT code", "energy_above_hull_meV_per_atom": 8, "magnetic_order": "none"}, "notes_on_the_results": {"notes": ["Within 1.5 eV of the Fermi level the density of states, per eV and atom and averaged over about 0.1 eV, is highest (0.28) at −0.75 eV. Within 1.5 eV of the Fermi level it is lowest (0.24) at +0.80 eV.", "The rest of the states lies in shells that aren't named, such as most elements' outer s, or in no orbital, as between the atoms. At the Fermi level it is so large that the named shells are a poor description. Most metals' empty p shells aren't projected on, so their neighbours' counts and shares take in part of that weight."]}, "run_times": {"this_property": ["Our DFT code, r²SCAN single point with density of states (15 atoms, 175 k-points, 1,170-point k-mesh for the density of states): 2.0 min on 16 vCPUs (AMD EPYC)."]}}